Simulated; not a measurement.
{"formula": "YBiIrO6", "space_group": "P-31c", "property": "band gap and magnetic moments under pressure", "method": {"name": "r²SCAN, from cells of slightly less and more volume with the shape and atoms relaxed, at 0 K", "program": "dft", "known_error": "In our tests of r²SCAN on nine mostly stiff crystals without moments, the gap's dE/d ln V was on average 1.0 eV from the measured one and its dE/dP 7 meV per GPa, though a soft crystal's error per GPa can be many times that, and those tests say nothing of a magnet's slopes."}, "notes": ["The remaining notes are on the crystal's structure and ground state.", "The ground state's two gaps alone don't show whether spin–orbit coupling has inverted the bands.", "With spin–orbit coupling a gap in r²SCAN is usually too narrow, unless the bands are inverted, so it needn't be nearer the real one than the gap without.", "The magnetic orders were compared without spin–orbit coupling, which is strong on Ir, and can change which is lowest.", "r²SCAN can choose the wrong magnetic order, or give one to a crystal that really has none."], "caution": "Some of these results are doubtful; see the notes after them.", "structure": {"cell": {"a": 5.529, "c": 9.447}, "sites": [["Y", "2c", "1/3", "2/3", 0.25], ["Bi", "2b", 0, 0, 0], ["Ir", "2d", "2/3", "1/3", 0.25], ["O", "12i", 0.0413, 0.3787, 0.6346]], "relaxed_in": "r²SCAN", "starting_structure": "a calculated one from the Alexandria database"}, "values": {"gap_slope_with_pressure_meV_per_GPa": -49.9, "gap_slope_with_log_volume_eV": 5.37, "least_direct_gap_slope_with_log_volume_eV": 5.95, "log_moment_slope_with_log_volume": 0.95, "hydrostatic_bulk_modulus_GPa": 108}, "ground_state": {"method": "r²SCAN", "program": "dft", "energy_above_hull_meV_per_atom": 85, "band_gap_eV": 0.33, "band_gap_with_spin_orbit_eV": 0.21, "magnetic_order": "antiferromagnetic"}, "notes_on_the_results": {"notes": ["With 1% less and more volume (steps of 0.01 in ln V), and the shape and atoms relaxed, in the same magnetic order, the pressure changes by +1.09 and −1.06 GPa, which is a bulk modulus of 108 GPa. Each 1% of volume changes a by 0.12% and c by 0.76%.", "The r²SCAN gap changes by −55 meV when squeezed and by +52 meV when stretched, so dE/d ln V is 5.37 eV and dE/dP is −49.9 meV per GPa.", "The least direct gap changes by −60 meV when squeezed and by +59 meV when stretched, so its dE/d ln V is 5.95 eV and its dE/dP is −55.2 meV per GPa.", "The integral of the spin density's size, which is 0.30 μB per atom, changes by −0.98% when squeezed and by +0.92% when stretched, so d ln m/d ln V is 0.95.", "Spin–orbit coupling may invert the bands, and these values, which leave it out, could then be far off.", "The remaining notes are on the crystal's structure and ground state.", "Without a U, the gap in r²SCAN of a compound with moments on an open d shell can be several times too narrow."]}, "run_times": {"this_property": ["r²SCAN relaxation in a fixed cell, 5 runs (18 atoms, 196 k-points, spin-polarised): from 23 s (2 steps) to 34 s (3 steps) on 16 vCPUs (AMD EPYC), summing to 2.2 min.", "r²SCAN single point with band energies, 3 runs (18 atoms, 196 k-points, bands at 32 k-points, spin-polarised): 19 to 21 s each on 16 vCPUs (AMD EPYC), summing to 60 s.", "Together these used 52 vCPU-minutes."]}}